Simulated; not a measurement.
{"formula": "BaLa3Ti4O12", "space_group": "P1", "property": "magnetic ordering temperature, exchange couplings and magnons", "method": {"name": "r²SCAN linear response, with a classical Monte Carlo", "program": "The DFT code and UppASD 6.0.2", "known_error": "On insulators it came within a fifth of the measured ordering temperature for 10 of 16 in our first test, but within a quarter for only 3 of 11 in a second, where it gave 0.5 to 5 times the measured one."}, "notes": ["These values belong to the calculated collinear order, which may well not be the real one, and another order would have others.", "The spins are turned slightly, with all the electrons free to relax, and the energy is mapped on E = −Σ J e·e over pairs of unit vectors, so a positive J favours parallel spins.", "The response is on a k-mesh of 405 points, with 212 empty bands and a smearing of 0.1 eV.", "The response leaves out the U with which the crystal was relaxed.", "The Curie–Weiss temperature is much rougher than an ordering temperature, and can have the wrong sign where couplings compete.", "An element's sites are numbered as they come in the structure.", "The remaining notes are on the crystal's structure and ground state.", "r²SCAN+U can choose the wrong magnetic order, or give one to a crystal that really has none.", "A U can give moments to a compound with one d electron that really has none, as it does the metal SrVO₃, and VO₂, whose ions really pair.", "With a U, an order of the d orbitals can distort a crystal far more than it really does."], "caution": "Some of these results are doubtful; see the notes after them.", "values": {"curie_temperature_K": null}, "structure": {"cell": {"a": 5.631, "b": 5.663, "c": 7.947, "alpha": 90.21, "beta": 90.17, "gamma": 90.01}, "sites": [["Ba", "1a", 0, 0, 0], ["La", "1a", 0.0532, 0.9889, 0.5001], ["La", "1a", 0.4873, 0.4896, 0.9993], ["La", "1a", 0.5456, 0.4957, 0.4988], ["Ti", "1a", 0.0174, 0.4935, 0.748], ["Ti", "1a", 0.0175, 0.4938, 0.2512], ["Ti", "1a", 0.521, 0.997, 0.2508], ["Ti", "1a", 0.5215, 0.9967, 0.7476], ["O", "1a", 0.0415, 0.5382, 0.0091], ["O", "1a", 0.2394, 0.2303, 0.7644], ["O", "1a", 0.2461, 0.2374, 0.2331], ["O", "1a", 0.2882, 0.7162, 0.2982], ["O", "1a", 0.3056, 0.7227, 0.7077], ["O", "1a", 0.51, 0.9192, 0.0074], ["O", "1a", 0.5246, 0.065, 0.4943], ["O", "1a", 0.7186, 0.2856, 0.7826], ["O", "1a", 0.7327, 0.293, 0.2146], ["O", "1a", 0.8027, 0.7637, 0.2943], ["O", "1a", 0.8066, 0.7702, 0.7082], ["O", "1a", 0.9931, 0.4164, 0.4931]], "relaxed_in": "r²SCAN+U (U = 1.4 eV on Ti)", "starting_structure": "a guess, made by putting other elements into another crystal's structure, and relaxing or resizing it with learned potentials"}, "ground_state": {"method": "r²SCAN+U", "program": "dft", "energy_above_hull_meV_per_atom": 7, "magnetic_order": "ferrimagnetic", "kind_of_order_is_decided_in_this_method": false}, "notes_on_the_results": {"notes": ["Since this calculation closes the gap, none of the figures below is given as a value.", "In this calculation it is a metal, although the ground state has a gap, so what follows are a metal's couplings and may be far from the insulator's. Its spins are Ti1 1.05, Ti4 0.94 and Ti3 0.88 μB, with what they induce around them.", "The chief couplings in meV, each with the first atom's number of such neighbours and how their spins lie: Ti4–Ti3 +2.7 (1 at 3.95 Å, opposed), +5.4 (1 at 4.00 Å, opposed); Ti1–Ti4 +14.4 (1 at 3.96 Å, parallel), +14.3 (1 at 3.99 Å, parallel), +10.4 (1 at 3.99 Å, parallel), +12.8 (1 at 4.02 Å, parallel); Ti3–Ti3 −6.4 (2 at 5.63 Å, parallel); Ti1–Ti3 +1.2 to +2.3 (5 at 5.65 Å, opposed). They are chosen by strength, number and nearness, and the strongest left out is Ti1–Ti1 −9.0 (2 at 7.99 Å, parallel), −0.1 (2 at 7.99 Å, parallel).", "All of one atom's couplings add up to: Ti1 +12.9, Ti4 +19.3, Ti3 −47.7 meV. In such a sum each counts as positive where it favours this order. The model fades them out between 7 and 14 Å, and each sum is of the faded ones, though the chief couplings are given whole. Couplings that aren't listed change these sums markedly. In the model, parallel spins lie 14 meV per spin below this order, with the structure held.", "Cooled in UppASD, the model ends in a spiral or canted state, 21 meV per spin below this order. In that state the Ti3–Ti3 pairs at 5.63 Å that are parallel in this order have a mean cosine of −0.95, and the Ti3–Ti3 pairs at 5.66 Å that are parallel in this order have a mean cosine of −0.95.", "In a classical Monte Carlo (UppASD) the cooled state orders at 67 K, against 176 K in mean field. That state isn't the collinear order that was calculated. Couplings from small turns may not hold so far from the calculated order, so they suggest only that turning some spins would lower it. Moments this small change their size as they turn, which the model leaves out, so the temperatures may be wrong by a factor of two or more. The Curie–Weiss temperature is +98 K. In a ferrimagnet the Curie–Weiss temperature describes only the susceptibility far above the transition, and says little about the transition itself.", "The remaining notes are on the crystal's structure and ground state.", "The crystal's relaxation began in space group Pm with 20 atoms in the primitive cell, and didn't keep that symmetry.", "Against the structure on which the magnetic orders were first compared, the lowest one's relaxation shifts atoms by up to 0.08 Å."]}, "run_times": {"this_property": ["r²SCAN single point (20 atoms, 64 k-points, spin-polarised, light settings): 35 s on 16 vCPUs (AMD EPYC).", "r²SCAN single point with exchange couplings (20 atoms, 405 k-points, spin-polarised): 48 min on 32 vCPUs (AMD EPYC).", "UppASD, classical Heisenberg Monte Carlo temperature scan with the model's ground state (3 spins and 201 couplings per cell, supercells of some thousands of spins): 39 s on 16 vCPUs (Intel Xeon).", "Together these used 26 vCPU-hours."]}}